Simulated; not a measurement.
{"formula": "Bi2MnTe4", "space_group": "R-3m", "property": "the elastic constants, and the bulk, shear and Young's moduli", "method": {"name": "small strains, starting from the crystal as relaxed in optB86b-vdW", "program": "VASP 6.6.1", "run_in": "optB86b-vdW", "as_run": ["VASP strained the relaxed crystal, in optB86b-vdW."], "in_general": "The cell is strained slightly along each independent direction, its atoms are relaxed, and the elastic constants are read from the stresses, in the ground state's own method and magnetic order. The moduli are Hill's means for a dense polycrystal at 0 K. They say how a perfect crystal gives at first, and nothing of when it yields or breaks. Our DFT code, VASP or ABINIT gives the forces and stresses, and our own scripts fit the constants to them. Outside our DFT code they also relax the atoms, and they correct VASP's stress for its cutoff."}, "notes": ["VASP strained the relaxed crystal, in optB86b-vdW."], "structure": {"cell": {"a": 4.314, "c": 41.006}, "sites": [["Bi", "6c", 0, 0, 0.4224], ["Mn", "3a", 0, 0, 0], ["Te", "6c", 0, 0, 0.1321], ["Te", "6c", 0, 0, 0.2968]], "relaxed_in": "optB86b-vdW", "starting_structure": "a measured one from the Crystallography Open Database"}, "values": {"bulk_modulus_in_GPa": 33, "shear_modulus_in_GPa": 19, "Young's_modulus_in_GPa": 48}, "notes_on_the_results": {"notes": ["Elastic constants in GPa (atoms relaxed under strains of about 1%, x along a and y in the plane of a and b, averaged over magnetic domains): C₁₁ = 66.6, C₁₂ = 22.3, C₁₃ = 22.8, C₃₃ = 40.3, C₄₄ = 23.5, C₁₄ = 9.1.", "A polycrystal, by Hill's mean: bulk modulus 33.4 GPa, shear modulus 19.1 GPa, Young's modulus 48.0 GPa, Poisson's ratio 0.26."]}, "run_times": {"this_calculation": ["The learned potential PET-OMat, finite-difference Hessian to precondition DFT's relaxation, 9 runs (14 atoms): 10 to 13 s each on 4 vCPUs (AMD EPYC), summing to 1.7 min.", "VASP, optB86b-vdW relaxation in a fixed cell for the elastic constants, 9 runs (14 atoms, 120 k-points, spin-polarised): from 18 min (2 steps) to 49 min (4 steps) on 16 vCPUs (AMD EPYC), summing to 4.9 h.", "VASP, optB86b-vdW single point for the elastic constants (14 atoms, 120 k-points, spin-polarised): 6.2 min on 16 vCPUs (AMD EPYC).", "Together these used 80 vCPU-hours."]}}